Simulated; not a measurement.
{"property": "XPS core-level shifts at a defect", "host": "hexagonal La₂O₃", "formula": "La2O3", "space_group": "P-3m1", "defect": "F on a site of O", "symbol": "F_O(+1)", "charge": 1, "series": ["Core-level shifts of the host's atoms around a guest on a site of O in hexagonal La₂O₃"], "method": "Every value is calculated by DFT, and not measured, in the plane-wave PAW program VASP 6.6.1. The cell has 120 sites, on a lattice from r²SCAN in our DFT code, with one mean-value k-point, a cutoff of 410 eV and the PAW files F, La and O. The start is the lowest state of this charge in an earlier search of many sites, shapes and spins, in r²SCAN and HSE06. Its relaxation is in the meta-GGA r²SCAN, as a closed shell. That state's bonds, charges and core levels are used to choose at most three atoms, within 5.5 Å of the defect. On that structure, r²SCAN, the screened hybrid HSE06 and the GGA PBEsol give each one's binding energy as the difference of two total energies (ΔSCF), without and with a whole core hole. Its electron leaves the cell, the valence electrons relax, and the atoms and the other core electrons are held. The hole has no spin, and there is no spin–orbit coupling. Such an energy holds a constant of the PAW file, so only its shift is given, from a reference in the same supercell. Our own code aligns each cell with the perfect one by its far atoms' core levels, and takes out the potential of a charged defect's images, as Kumagai and Oba's point charges (Phys. Rev. B 89, 195205) in the crystal's calculated static permittivity. Bader charges are from critic2, with the smooth valence density summed in the whole density's basins, so they can differ from all-electron ones. The warm-ups start from neutral atoms' density, which in a charged cell draws a harmless warning from VASP's mixer (BRMIX).", "definitions": "A positive shift is to a higher binding energy. It's that between two peaks of one sample, with one Fermi level, in the limit of few defects. A defect that moves the Fermi level also moves all the peaks together, which isn't counted. A charged defect's own potential is counted, with no screening by free carriers or by a nearby defect of the other sign. The initial-state part is from the Kohn–Sham core level in the ground state, and the screening part is the rest, which is negative where the electrons screen the hole better than at the reference. The final state is the one that an SCF with a closed shell reached, and there are no satellites, widths or intensities. Few atoms lie beside a dilute defect, so a shift doesn't show that its peak could be seen. A small v is a vacancy.", "lab_check": "This method missed its lab check, whose mark was a mean miss of 25%. On 36 shifts of a host's atom with one or two known bonds changed, r²SCAN's mean miss was 0.63 eV, or 56% of the measured shifts' mean size (59% in HSE06 and 52% in PBEsol). Of the 34 that were measured at 0.3 eV or more, it gave 33 the right sign and 1 almost no shift, but it gave the smaller shift of Si–H in silicon the wrong sign. All are lines of O, C, Si, Ge or As, so no metal's line was checked, and none was measured at a lone defect in a bulk crystal. They are of the same bond at a surface, at an interface or in a film, where its strain, screening and charge differ. Our shift was too large in 13 of the 14 where our defect was charged (mostly O–H), and too small in 15 of the 22 where it was neutral. On 6 shifts between two forms of a guest, mostly in heavily doped or implanted samples, r²SCAN's mean miss was 2.55 eV (89%), with every sign right. Most of that miss is from two shifts in SiO₂ between forms of opposite charge, which it made about 2.5 times too large.", "known_error": "In our tests in r²SCAN, a cell about twice as large moved 35 shifts at 16 charged defects by a mean 0.02 eV (1.5% of their mean size) and at most 0.08, and 12 shifts at 6 neutral ones by a mean 0.04 eV (6%) and at most 0.15, at a deep defect in silicon. A cutoff of 600 eV with harder PAW files for the light elements moved 20 shifts by a mean 0.01 eV (0.7%). Like atoms' core levels in the perfect cells differ by up to 0.04 eV, and mostly by under 0.01, so a shift of under 0.1 eV means little. Searching 61 defects again, with three times the random moves, found a lower state at 7 of their 183 stable charges (4%).", "notes": ["A list of an atom's neighbours stops at twelve or fourteen, and may skip mere contacts, so more atoms can lie within its range of lengths.", "F's own line isn't given, as this defect is the reference for F's other forms in this crystal."], "lines": [{"line": "O 1s", "atom": "O20", "which": "of the O at and around the defect, the one with the largest initial-state shift, which is on or near a site of its own, 5.1 Å from the nearest part of the defect", "neighbours_in_r²SCAN": "4 La at 2.31 to 2.46 Å", "Bader_charge_in_r²SCAN_e": -1.36, "against": "the line of O on the same kind of site in the perfect crystal", "shift_eV": {"r²SCAN": 0.21, "HSE06": 0.21, "PBEsol": 0.2}, "shift_from_the_mean_line_of_all_its_sites_eV": {"r²SCAN": 0.34, "HSE06": 0.34, "PBEsol": 0.33}, "agreement_between_methods": "The three methods agree on the sign. They span 0.01 eV, or 5% of their mean size.", "parts_in_r²SCAN_eV": {"initial_state": 0.18, "screening": 0.03}, "alignment_and_images_included_in_r²SCAN_eV": 0.11, "reference_sites_in_r²SCAN": [{"share": 0.33, "neighbours": "6 La at 2.73 Å", "Bader_charge_e": -1.44, "shift_from_the_mean_eV": -0.26}, {"is_this_atom's": true, "share": 0.67, "neighbours": "4 La at 2.37 to 2.45 Å", "Bader_charge_e": -1.36, "shift_from_the_mean_eV": 0.13}]}], "structure_in_r²SCAN": {"shape": "One F lies on a 6-fold site of O, with 6 La at 2.81 to 2.82 Å and 6 O at 3.08 Å. The site of O that holds F is of kind 1 of 2, which has 6 La at 2.73 Å in the perfect crystal.", "largest_force_eV_per_Å": 0.03, "nearest_and_most_shifted_atoms": {"columns": "atom, x, y and z (Å from the defect's middle), Bader charge (e), and initial-state shift (eV; La 3d and O 1s) from its own site in the perfect crystal, or for one of the defect's own atoms from its reference", "rows": ["F1 0.000 0.000 0.000 -0.86 –", "La2 2.033 -1.174 1.540 +2.09 +0.17", "La3 2.032 1.180 -1.540 +2.09 +0.17", "La4 -0.004 -2.348 -1.545 +2.09 +0.18", "La5 -2.040 -1.176 1.540 +2.09 +0.17", "La6 -0.004 2.353 1.544 +2.09 +0.18", "La7 -2.041 1.180 -1.541 +2.09 +0.17", "O8 1.922 -1.107 -2.131 -1.37 +0.15", "O9 1.922 1.113 2.129 -1.37 +0.15", "O10 -0.003 -2.225 2.129 -1.37 +0.15", "O11 -1.929 -1.107 -2.130 -1.37 +0.15", "O12 -1.929 1.112 2.129 -1.37 +0.15", "O13 -0.005 2.229 -2.129 -1.37 +0.15", "O14 3.918 0.003 -0.001 -1.44 +0.12", "O15 1.957 -3.394 -0.001 -1.44 +0.12", "O16 -1.965 -3.392 0.001 -1.44 +0.13", "O17 -0.004 -4.564 -2.186 -1.36 +0.18", "O18 3.956 -2.282 2.183 -1.36 +0.18", "O19 3.955 2.287 -2.183 -1.36 +0.18", "O20 -0.004 4.569 2.185 -1.36 +0.18", "O21 -3.963 -2.281 2.183 -1.36 +0.18", "O22 -3.963 2.286 -2.182 -1.36 +0.18"]}, "primitive_cell_Å": ["3.9352 0.0000 0.0000", "-1.9676 3.4080 0.0000", "0.0000 0.0000 6.1270"], "supercell_matrix": [[2, 4, 0], [2, -2, 0], [-1, -2, -2]], "nearest_image_Å": 13.6}, "run_times": ["r²SCAN relaxation in VASP, with core levels and a triplet's single point (120 atoms): 2,659 s on 16 vCPUs (AMD EPYC).", "r²SCAN relaxation of the perfect cell in VASP, with core levels (120 atoms): 1,021 s on 16 vCPUs (AMD EPYC).", "r²SCAN single points without a core hole and with each, in VASP, from a semilocal warm-up, 2 runs (120 atoms): 1,997 to 2,306 s each on 16 vCPUs (AMD EPYC).", "HSE06 single point without a core hole, in VASP, from a semilocal warm-up, 2 runs (120 atoms): 1,098 to 1,659 s each on 16 vCPUs (Intel Xeon).", "HSE06 single point with a core hole, in VASP, from a semilocal warm-up, 3 runs (120 atoms): 1,027 to 1,683 s each on 16 vCPUs (AMD EPYC, Intel Xeon).", "PBEsol single points without a core hole and with each, in VASP, from a semilocal warm-up, 2 runs (120 atoms): 442 to 1,007 s each on 16 vCPUs (AMD EPYC, Intel Xeon).", "PBEsol single point without a core hole, in VASP, from a semilocal warm-up (120 atoms): 292 s on 16 vCPUs (AMD EPYC).", "r²SCAN single point in VASP, and its Bader charges in critic2, 2 runs (120 atoms): 481 to 1,500 s each on 16 vCPUs (AMD EPYC)."]}